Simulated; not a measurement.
{"formula": "Na2CdPaSe4", "space_group": "P2/m", "property": "refractive index and optical absorption", "method": {"name": "r²SCAN+rVV10 by independent particles, moved to HSE06's gap, without excitons, local fields, phonons or spin–orbit coupling", "program": "dft", "known_error": "We have no test on magnets, and in our tests on 54 other crystals with direct gaps over 1.2 eV, it missed the refractive index measured below the gap by 3% on average."}, "notes": ["Spin–orbit coupling, which is left out, splits a partly filled f shell, and may change the gap and this spectrum markedly.", "The onsets share the error of HSE06's gap. We have no test on such magnets, and in our tests on four magnetic dioxides of actinides HSE06 missed the measured gap by 0.3 eV on average.", "The remaining notes are on the crystal's structure and ground state.", "Few compounds of Pa have been made, so a missing competing phase is likelier than usual.", "A partly filled 5f shell has several states in r²SCAN, and a calculation can end in one that is up to 0.1 eV per atom above the lowest, with another gap and another ranking of the magnetic orders.", "r²SCAN puts the filled 5f levels of protactinium too high and the empty ones too low, so the real gap may be much wider than r²SCAN's.", "With spin–orbit coupling a gap in r²SCAN+rVV10 is usually too narrow, so it needn't be nearer the real one than the gap without.", "r²SCAN+rVV10 can choose the wrong magnetic order, or give one to a crystal that really has none."], "caution": "Some of these results are doubtful; see the notes after them.", "values": {"refractive_index_at_long_wavelengths": 2.34, "electronic_permittivity": 5.48, "refractive_index_at_589_nm": 2.48, "refractive_index_at_589_nm_by_polarisation": {"nearly perpendicular to the ab plane": 2.35, "at 9° from a": 2.53, "along b": 2.55}, "birefringence_at_long_wavelengths": 0.14, "birefringence_at_589_nm": 0.192, "abbe_number": null, "onset_of_direct_absorption_at_1_per_μm_eV": 2.25, "onset_above_band_gap_eV": 0.15, "onset_of_direct_absorption_at_10_per_μm_eV": 4.21, "direct_absorption_at_589_nm_per_μm": 0.017, "efficiency_of_an_ideal_solar_cell_0.5_μm_thick_by_direct_absorption_percent": 11.4}, "structure": {"cell": {"a": 7.029, "b": 4.151, "c": 7.336, "beta": 109.67}, "sites": [["Na", "1a", 0, 0, 0], ["Na", "1e", 0.5, 0.5, 0], ["Cd", "1f", 0, 0.5, 0.5], ["Pa", "1g", 0.5, 0, 0.5], ["Se", "2m", 0.24, 0, 0.7265], ["Se", "2n", 0.2598, 0.5, 0.2586]], "relaxed_in": "r²SCAN+rVV10", "starting_structure": "a calculated one from the Alexandria database"}, "ground_state": {"method": "r²SCAN+rVV10", "program": "dft", "energy_above_hull_meV_per_atom": 32, "magnetic_order": "antiferromagnetic"}, "notes_on_the_results": {"notes": ["Every transition is moved up by 1.39 eV, which makes the least direct gap 2.10 eV, as in HSE06. That is also its band gap.", "The transition across r²SCAN+rVV10's least direct gap is forbidden or nearly so: its Kane energy 2|p|²/m is under 0.01 eV. The first transition at that point whose mean Kane energy is 1 eV or more lies 2.59 eV higher.", "Some polarisation reaches 1 per μm at 2.20 eV, and each has done so by 2.84 eV. But they don't all reach it at once until 3.77 eV.", "Up to 9 eV, the mean ε₂, smoothed by 0.1 eV, has peaks of 8.1 at 4.9 eV and 8.3 at 7.8 eV.", "Light of 589 nm lies above the direct gap, so the index there is the real part of a complex one, which we haven't tested and which can change fast with the wavelength. The mean index rises by 0.0906 from 656 to 486 nm, for an Abbe number of 16.3, which doesn't count, since the crystal absorbs at or near those wavelengths.", "Sunlight (AM1.5G) offers 12.5 mA/cm² above the band gap of 2.10 eV, of which a film 500 nm thick on a mirror, with no reflection at its front, absorbs 6.9. With only the radiative loss of a perfect absorber with that gap, a film's efficiency would be 11.4%. That is as uncertain as the absorption near the edge.", "The shift exceeds the gap that it corrects, so the strength of the absorption near the edge is uncertain. Where that absorption is strong, the index is uncertain too, even at long wavelengths. In a magnet one shift for all transitions is crude, and those within an ion's own shell, which colour many such crystals, are missing. With Pa, spin–orbit coupling could lower the edge by anything from almost nothing to about 1.2 eV, and no value from this spectrum is corrected for that. If p, d or f levels of Pa form a band edge, spin–orbit coupling mixes them, which can brighten a weak or forbidden transition, though not one that parity forbids, and can shrink the spread between polarisations. r²SCAN+rVV10 misplaces the f levels of Pa, so the transitions from or to them are unreliable.", "The remaining notes are on the crystal's structure and ground state.", "The ground state's moments on protactinium are the spins alone, without the orbital moments that spin–orbit coupling brings. The real moments on protactinium, and their order, may be quite different, or they may vanish.", "Against the structure on which the magnetic orders were first compared, the lowest one's relaxation strains the crystal by up to 1.9%.", "The ground state's band edges weren't searched for again with spin–orbit coupling, so its gap with that may be too wide."]}, "run_times": {"this_property": ["HSE06 single point with band energies, 2 runs (32 atoms, 9 k-points, bands at 5 k-points, spin-polarised): 8.9 to 10 min each on 32 vCPUs (AMD EPYC).", "PBEsol+U single point, 2 runs (32 atoms, 4 k-points, spin-polarised): 60 to 87 s each on 4 vCPUs (AMD EPYC).", "PBEsol+U search for the lowest filling of the orbitals (32 atoms, 4 k-points, spin-polarised, light settings): 6.6 min on 16 vCPUs (AMD EPYC).", "r²SCAN+rVV10 single point with independent-particle optics, 2 runs (32 atoms, 75 k-points, spin-polarised): 1.9 min (1 k-point for the optics, 96 empty bands) and 3.0 h (194 empty bands, k·p interpolation between the k-points) on 16 vCPUs.", "Together these used 60 vCPU-hours."]}}